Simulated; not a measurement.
{"formula": "Pd3SnSb", "space_group": "Cm", "property": "Mössbauer parameters", "of": {"nucleus": "119Sn"}, "method": {"name": "r²SCAN", "program": "dft", "known_error": "In our tests its isomer shifts missed 27 measured ones by 0.12 mm/s on average, and its splittings were typically a quarter off, and too large for tin(II)."}, "notes": ["The parameters are for atoms at rest. Velocities are for the γ ray of 23.87 keV. The splitting has the sign of eQVzz, for the excited level's tabulated quadrupole moment Q of −132 mb (Stone, IAEA, INDC(NDS)-0833, 2021).", "The isomer shift is against CaSnO₃ or SnO₂, from the density at the nucleus by a straight line that is fitted to the measured shifts of 27 sites. How well it ranks similar crystals hasn't been tested.", "Spin–orbit coupling is left out, which can move the gradients at and beside Sn and Sb. In our tests it moved some heavy elements' by next to nothing, and Bi's in Bi₂Se₃ by over half."], "structure": {"cell": {"a": 7.982, "b": 4.318, "c": 5.571, "beta": 95.25}, "sites": [["Pd", "2a", 0, 0, 0], ["Pd", "2a", 0.077, 0, 0.5218], ["Pd", "2a", 0.3658, 0, 0.2545], ["Sn", "2a", 0.6905, 0, 0.2371], ["Sb", "2a", 0.3901, 0, 0.7423]], "relaxed_in": "r²SCAN", "starting_structure": "a calculated one from the Alexandria database"}, "values": {"sites": {"Sn": {"isomer_shift_mm_per_s": 1.84, "quadrupole_splitting_mm_per_s": -2.45, "Vzz_1e21_V_per_m2": 29.4, "asymmetry": 0.15, "Vzz_axis": "at 85° to its shortest bond (to Pd)"}}}, "ground_state": {"method": "r²SCAN", "program": "dft", "energy_above_hull_meV_per_atom": 78, "magnetic_order": "none"}, "notes_on_the_results": {"notes": ["By Löwdin's projections, Sn's valence shell holds 1.44 s and 2.60 p electrons, of which the p orbital along the axis of Vzz holds 0.65 electrons, and the two across it 0.97 each on average. These counts move charge from anions to cations, so they compare only between sites with like neighbours, and to about 0.03 electron. In our tests such counts followed large changes of a gradient, but not always those of about 10%. In a few test crystals an s electron was worth about +3.6 mm/s of shift, and a p electron −0.4."]}, "run_times": {"this_property": ["r²SCAN single point with electric field gradients, 2 runs (5 atoms): 20 s (1,920 k-points) and 33 s (4,224 k-points) on 16 vCPUs (AMD EPYC).", "r²SCAN single point (5 atoms, 972 k-points): 54 s on 4 vCPUs (AMD EPYC).", "Together these used 18 vCPU-minutes."]}}